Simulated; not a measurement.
{"formula": "K3HfS3", "space_group": "C2/m", "property": "spin–orbit splittings at the band edges", "method": {"name": "r²SCAN with spin–orbit coupling", "program": "dft", "known_error": "In our tests on 11 semiconductors with no atom heavier than tellurium, r²SCAN's split-off energies were typically 5% under the measured ones (in Carrier and Wei, arXiv:cond-mat/0403409), while its gaps are usually too narrow, and its spin splittings have had only one test against measurement (Sakano et al., arXiv:1205.3005)."}, "notes": ["The bands, and so the gap, were made self-consistent with spin–orbit coupling, with no atom moved.", "The crystal has an inversion, which with time reversal keeps every level twofold, so no band's spins are split.", "Coordinates of k are in the reciprocal axes of the conventional cell."], "caution": "The crystal's structure or ground state is in some doubt; see the notes after the results.", "values": {"r²SCAN_gap_without_the_coupling_eV": 0.58, "r²SCAN_gap_with_the_coupling_eV": 0.58, "valence_top_at": "near k = (0.48, 0.15, 0)", "conduction_bottom_at": "Γ", "valence_spin_splitting_meV": 0, "valence_spin_splitting_coefficient_α_eV_Å": 0, "conduction_spin_splitting_meV": 0, "conduction_spin_splitting_coefficient_α_eV_Å": 0}, "structure": {"cell": {"a": 8.639, "b": 12.892, "c": 7.609, "beta": 101.01}, "sites": [["K", "4g", 0, 0.1716, 0], ["K", "4h", 0, 0.2638, 0.5], ["K", "4i", 0.3888, 0, 0.1508], ["Hf", "4i", 0.1742, 0, 0.64], ["S", "4i", 0.097, 0, 0.3078], ["S", "8j", 0.2004, 0.3487, 0.2202]], "relaxed_in": "r²SCAN+rVV10", "starting_structure": "a calculated one from the Alexandria database"}, "ground_state": {"method": "r²SCAN+rVV10", "program": "dft", "energy_above_hull_meV_per_atom": 62, "magnetic_order": "none"}, "notes_on_the_results": {"notes": ["Without the coupling, neither edge is a threefold level that lies clear of the other bands, so no split-off energy is given.", "The remaining notes are on the crystal's structure and ground state.", "At its size, the gap in r²SCAN+rVV10 is typically 20 to 40% too narrow, by our tests, and can be under half the real one."]}, "run_times": {"this_property": ["r²SCAN single point, 2 runs (14 atoms): 13 s (3×3×3 k-mesh) and 26 s (96 k-points) on 4 vCPUs (Intel Xeon).", "r²SCAN single point with band energies, 2 runs (14 atoms, 60 k-points): 6 s (bands at 22 k-points) and 16 s (bands at 118 k-points) on 16 vCPUs (AMD EPYC).", "r²SCAN single point with band energies (14 atoms, 60 k-points, bands at 10 k-points): 37 s on 4 vCPUs (Intel Xeon).", "r²SCAN+SOC single point with band energies (14 atoms, 48 k-points, with a search for the band edges over many further k-points): 17 s on 16 vCPUs (AMD EPYC).", "Together these used 15 vCPU-minutes."]}}